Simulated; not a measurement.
{"formula": "Ba4Hf3S10", "space_group": "I4/mmm", "property": "vacancy", "of": {"defect": "S vacancy", "charge": 0}, "method": {"name": "r²SCAN+rVV10 supercell, relaxed in a fixed cell", "program": "dft", "known_error": "In 25 pure metals the vacancy's energy was 0.3 eV from the measured one on average and up to 1.1 eV off, and five vacancies other than O's in compounds with a gap were 0.2 to 1.1 eV too low; no alloy or metallic compound was checked, and of magnetic compounds only two oxides, whose O vacancies were 0.3 and 0.9 eV too high."}, "notes": ["Only the neutral defect was calculated, though in a crystal with a gap a charged one may cost less.", "An element's sites are numbered in the order in which the structure lists them.", "The values leave out spin–orbit coupling."], "caution": "The crystal's structure or ground state is in some doubt; see the notes after the results.", "values": {"formation_energy_with_its_atom_put_in_its_element_eV": null, "element_as": null, "change_of_net_moment_muB": null}, "structure": {"cell": {"a": 4.962, "c": 35.46}, "sites": [["Ba", "4e", 0, 0, 0.2999], ["Ba", "4e", 0, 0, 0.4322], ["Hf", "2a", 0, 0, 0], ["Hf", "4e", 0, 0, 0.1425], ["S", "4c", 0, 0.5, 0], ["S", "4e", 0, 0, 0.0703], ["S", "4e", 0, 0, 0.2125], ["S", "8g", 0, 0.5, 0.1389]], "relaxed_in": "r²SCAN+rVV10", "starting_structure": "a calculated one from the Materials Project"}, "ground_state": {"method": "r²SCAN+rVV10", "program": "dft", "energy_above_hull_meV_per_atom": 10, "magnetic_order": "none"}, "notes_on_the_results": {"notes": ["Its energy isn't settled. The crystal itself has a lower form, into which the defect lets it relax. With the atom put back, the supercell of 85 atoms relaxes to 3 meV per atom under the crystal, or 0.24 eV in all. There S has moved furthest, by 0.43 Å, and to within 0.1 Å the space group is P1. In a supercell of 85 atoms that repeats every 11.1 Å, the calculation gave 1.82 eV for the vacancy on S2, against orthorhombic S₈ (space group Fddd). That is after 0.71 eV was taken off, by an estimate, for electrons or holes that crowd the bands. The vacancy is set against the supercell relaxed without it, which lies 0.24 eV under the undistorted crystal. A lone vacancy's energy in this crystal may be very different, so nothing here counts as a value. A learned potential (PET-OMat) finds the crystal itself ready to distort, as DFT does, so DFT started from the undistorted crystal. Other minima weren't looked for, and one may be lower.", "The remaining notes are on the crystal's structure and ground state.", "At its size, the gap in r²SCAN+rVV10 is typically 20 to 40% too narrow, by our tests, and can be under half the real one."]}, "run_times": {"this_property": ["The learned potential PET-OMat, relaxations of a supercell with a vacancy (84 atoms, 4 defect positions): 91 s on 16 vCPUs (AMD EPYC).", "r²SCAN+rVV10 relaxation in a fixed cell, 4 runs (6 k-points): from 1.9 min (84 atoms, 7 steps) to 2.4 min (84 atoms, 9 steps) on 16 vCPUs, summing to 9.0 min.", "r²SCAN+rVV10 relaxation in a fixed cell (84 atoms, 6 k-points, 9 steps): 7 s on one H100 GPU.", "r²SCAN+rVV10 single point, 9 runs (84 atoms): from 58 s to 3.9 min (both of those: 6 k-points, spin-polarised) on 16 vCPUs (AMD EPYC), summing to 19 min.", "r²SCAN+rVV10 single point, 2 runs (17 atoms): 16 s (30 k-points) and 91 s (120 k-points) on 4 vCPUs (Intel Xeon 6975P-C).", "r²SCAN+rVV10 single point (85 atoms, 24 k-points): 6 s on one H100 GPU.", "Together these used 7.9 vCPU-hours and 13 s of an H100.", "Its runs, timed or not, include those on the perfect crystal, but not any shared ones behind its element's energy."]}}